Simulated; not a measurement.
{"material": "amorphous Ge₃₈In₉Se₅₃", "nominal_atomic_percent": {"Ge": 38.0, "In": 9.0, "Se": 53.0}, "how_its_cells_were_made": "A learned potential (a NEP) cooled 6 melts of about 99 atoms (starting temperature 1200 K) at 0.7 to 2.1 K/ps, under 0.3 GPa, and another, PET-MAD, annealed them. VASP, in r²SCAN+rVV10 without spin, then relaxed each glass's atoms and volume at 0 K. The melts were cooled under a load, which was chosen to bring six trial glasses near their measured densities. So fast a quench leaves more disorder than a real glass has, and the composition may really crystallise or unmix.", "cell": "Number 5 of 6. One cell's values scatter about the glass's.", "atoms_in_the_cell": {"Ge": 38, "In": 8, "Se": 53}, "structure": {"method": "A learned potential's quench, last relaxed in r²SCAN+rVV10 by our DFT code.", "cubic_cell_side_angstrom": 13.946, "positions_angstrom": {"Ge": [[6.49, 5.74, 7.04], [1.72, 12.36, 9.33], [11.95, 12.11, 9.08], [3.86, 0.02, 12.54], [10.07, 2.11, 4.68], [4.27, 12.18, 2.07], [9.5, 12.54, 6.86], [4.64, 9.38, 10.04], [11.21, 10.49, 12.52], [9.81, 0.17, 11.55], [1.05, 8.88, 5.91], [1.79, 7.24, 12.03], [1.12, 8.95, 1.39], [11.81, 6.62, 9.21], [9.47, 10.7, 2.14], [11.75, 5.48, 11.57], [6.53, 1.87, 6.94], [11.66, 9.81, 2.9], [1.09, 4.86, 9.33], [12.09, 7.43, 3.43], [6.22, 6.05, 3.08], [4.03, 8.56, 3.67], [7.97, 5.41, 1.39], [7.22, 9.76, 2.74], [3.49, 10.98, 6.74], [4.11, 2.3, 8.21], [11.62, 5.01, 2.88], [0.5, 1.53, 8.37], [8.18, 4.97, 9.83], [12.15, 1.72, 3.31], [12.15, 2.01, 0.84], [8.14, 12.83, 4.64], [11.1, 9.27, 6.51], [5.7, 12.29, 8.51], [6.14, 1.37, 0.53], [8.82, 2.96, 1.63], [3.28, 5.12, 5.7], [7.68, 1.28, 4.72]], "In": [[1.4, 0.32, 1.63], [4.58, 6.84, 13.75], [8.03, 8.41, 13.26], [1.88, 13.78, 5.31], [13.86, 13.91, 11.99], [12.13, 3.0, 8.68], [1.12, 5.06, 0.98], [9.04, 9.06, 9.64]], "Se": [[0.98, 7.3, 9.85], [9.03, 10.98, 13.78], [11.8, 0.5, 10.07], [7.99, 2.2, 13.32], [3.55, 0.43, 3.06], [2.1, 2.41, 6.71], [10.81, 1.49, 6.82], [4.11, 2.29, 13.79], [9.7, 4.46, 4.25], [9.46, 6.65, 8.4], [10.33, 8.22, 11.82], [13.7, 11.47, 10.81], [13.57, 3.89, 11.11], [1.92, 10.02, 8.2], [9.31, 7.37, 1.54], [8.02, 3.77, 7.51], [6.51, 2.29, 2.78], [10.87, 7.17, 5.46], [1.87, 12.65, 13.6], [9.48, 13.02, 2.68], [11.31, 4.29, 0.53], [1.76, 1.17, 10.42], [13.1, 5.28, 7.6], [10.22, 3.72, 10.51], [5.69, 10.14, 7.33], [3.91, 13.34, 7.11], [12.12, 10.85, 5.07], [13.26, 10.68, 1.43], [12.31, 8.95, 8.54], [3.4, 7.66, 5.92], [13.92, 7.57, 13.53], [13.55, 13.75, 3.56], [6.08, 11.63, 3.9], [2.28, 10.77, 4.65], [5.91, 9.36, 0.83], [13.4, 3.69, 3.83], [3.43, 8.92, 12.55], [0.53, 7.48, 3.41], [8.86, 10.01, 7.08], [9.83, 11.6, 10.65], [11.54, 13.93, 13.57], [4.32, 4.86, 8.02], [5.4, 11.7, 10.77], [6.81, 8.32, 10.77], [6.66, 8.08, 4.4], [6.91, 5.81, 13.2], [5.71, 4.6, 4.93], [3.92, 6.19, 2.31], [0.45, 2.19, 0.07], [5.8, 12.99, 0.19], [2.93, 5.21, 12.45], [0.12, 13.23, 7.54], [7.64, 13.83, 8.25]]}}, "density": {"method": "The volume that VASP's r²SCAN+rVV10 gave after the learned potential's quench.", "known_error": "It was about 4% under the measured density in 32 chalcogenide glasses and films.", "g_per_cm3": 4.81}, "thermal_conductivity": {"method": "Calculated by the harmonic theory of Allen and Feldman, in r²SCAN+rVV10 without spin, by our plane-wave PAW DFT code. That relaxed the cell's atoms again at its volume, to 0.003 eV/Å, and found its force constants by perturbation theory, at 300 eV and Γ. They were interpolated to 4×4×4 wavevectors. The long-ranged forces of the Born charges are left out in this cell, where the filled and empty levels at that k-point, which may be a defect's, lie within 0.5 eV, and the levels there are smeared by 0.05 eV. A mode's diffusivity sums its couplings to the others by the heat flux, and we gave that sum's delta function a Gaussian's standard deviation of 0.42 meV, which is four spacings of the lower half of the modes. The modes have Bose–Einstein statistics, and the structure is frozen at every temperature. Anharmonicity, the long free paths of sound waves, any electrons' heat and a film's interfaces are left out.", "known_error": "It usually reads low, and it failed its check on changes. For about 35 chalcogenide glasses and films at room temperature, it gave a median of about 0.75 of the measured value, and 0.6 to 1.15 for eight in ten. Most bulk selenides read about 0.7, as did Ge₂Sb₂Te₅, the best-measured film, while one laboratory's films and two Te-rich glasses mostly read high. It followed the changes among bulk Ge–Ga–Se glasses, but among like tellurides it did worse than assuming none. Other temperatures are unchecked, and many such glasses soften or crystallise below 600 K.", "at_300_k_w_per_m_k": 0.189, "along_x_y_and_z_at_300_k_w_per_m_k": [0.188, 0.192, 0.185], "by_temperature_w_per_m_k": {"100 K": 0.167, "150 K": 0.179, "200 K": 0.185, "250 K": 0.187, "300 K": 0.189, "400 K": 0.19, "500 K": 0.191, "600 K": 0.191}}, "notes_on_the_results": {"remarks": ["1 of the 6 melts showed Bragg peaks at first, and ended amorphous only when cooled again, faster."]}, "run_times": ["r²SCAN+rVV10 relaxation, perturbation theory and Allen–Feldman sums in our DFT code (99 atoms): 841 s on 16 vCPUs (AMD EPYC)."]}